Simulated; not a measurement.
{"material": "Ta(110) on BeAl₂O₄(100) (olivine structure)", "family": "metal films on oxides and halides", "design": {"metal": "Ta(110)", "substrate": "BeAl2O4(100)"}, "interface": "Ta(110) on BeAl₂O₄(100) (olivine structure)", "metal_structure": "bcc", "model": "A clean film on a clean face, at 0 K. It is strained to a common cell with at least six of its atoms to a layer, and never to a smaller one or a multiple of that, even where the two lattices match, so it usually meets the face at many different sites. The work of adhesion is the work to part them, or twice the metal's surface energy if that is less. The contact angle follows from it by the Young–Dupré equation.", "method": "r²SCAN+rVV10 with PAW at 450 eV, in the DFT code. The learned potential PET-MAD searched for the face's reconstruction and the film's placing, and DFT relaxed the lowest that it found, with the ceramic's lower half held and the film's outer layers rigid. There is no dipole correction. Each material's crystal and surface energy, and an insulator's band edges, were calculated once beforehand, and aren't among this design's timed runs.", "check_against_measurements": {"summary": "The work of adhesion was compared with published wetting, mostly read at second hand (Harding 1970, Ogino 1973, Li 1992, Gladkikh 2015, and others). Nearly all is of liquid drops, whose works were divided by 0.78, the median ratio of the liquids' measured tensions to the calculated surface energies. On 46 pairs, changes were 0.73 J/m² off, against 0.84 for predicting none, but changes of substrate alone were no better than predicting none, and Fe, Co and Ni on silica came out about 1 J/m² too low. So the least change is supported only for a change of metal. A single contact angle, fitted to all pairs, does better, at 0.60. Pairs that reacted in the laboratory were left out, though some are allowed here, such as Ti on MgO. The angle was not scored, and the height and the barrier are unchecked. Three pairs that were found later, on Y₂O₃ and BaTiO₃, were missed by 0.4 to 0.6 J/m², and leave those figures nearly as they are. Only 16 of the listed crystals were compared, so the rest are unchecked, as are films of Sb, Bi and compounds.", "properties": {"work of adhesion": {"bar": "missed, with an error in a change of 0.73 J/m² where at most 0.45 was allowed, and 73% of signs right where 80% were needed", "least_change_taken_as_resolved": "0.8 J/m²"}}, "failed": {"a work of adhesion's change between two substrates": "an error in a change of 0.68 J/m², against a bar of 0.45 and 0.60 for predicting no change"}}, "work_of_adhesion_J_per_m2": 2.01, "work_to_part_J_per_m2": 2.01, "work_to_part_before_sides_relax_J_per_m2": 3.18, "work_to_part_by_PET_MAD_J_per_m2": 1.66, "given_back_as_sides_relax_J_per_m2": {"film": 0.54, "ceramic": 0.63}, "contact_angle_degrees": 107, "metal_surface_energy_J_per_m2": 2.86, "ceramic_surface_energy_mean_of_both_faces_J_per_m2": 2.44, "first_layer_above_highest_ceramic_atom_angstrom": 2.04, "first_layer_to_nearest_ceramic_atom": {"Ta–Al": {"least_angstrom": 2.59, "mean_angstrom": 2.87, "film_atoms": 9, "film_atoms_near_the_least": 6, "near_means_within_angstrom": 0.35}, "Ta–O": {"least_angstrom": 2.18, "mean_angstrom": 2.7, "film_atoms": 9, "film_atoms_near_the_least": 4, "near_means_within_angstrom": 0.35}, "Ta–Be": {"least_angstrom": 2.84, "mean_angstrom": 3.58, "film_atoms": 9, "film_atoms_near_the_least": 1, "near_means_within_angstrom": 0.35}}, "in_the_top_angstrom_of_a_cell_of_the_bare_face": "4 O, 1 Al and 1 Be", "area_angstrom2": 72.4, "film_principal_strains": [0.0547, -0.007], "angle_as_laid_between_film_shortest_in_plane_bond_and_face_shortest_repeat_degrees": 11.7, "k_mesh": [5, 2, 1], "electron_barrier_with_HSE06_edges_eV": 4.19, "ceramic_HSE06_gap_on_its_mesh_eV": 8.39, "barrier_range_over_the_middle_atoms_eV": 0.45, "barrier_definition": "The bulk's HSE06 conduction edge, lined up on the electrostatic potential at the slab's middle atoms, less the slab's r²SCAN+rVV10 Fermi level. The range is the span of those atoms' line-ups. That span is between single sites of a thin, relaxed slab, and isn't the mean's error. In 173 test designs the innermost atoms alone moved the mean by at most about 0.25 eV.", "bulk_HSE06_and_r2SCAN_edges_seconds_on_16_CPUs": 66, "crystals": ["BeAl₂O₄ is indexed in Pnma, with a = 9.386 Å, b = 5.464 Å, c = 4.415 Å, as DFT relaxed it. It started from the Crystallography Open Database's entry 9005861, which PET-MAD relaxed first."], "structure_relaxed_by_PET_MAD": {"cell_angstrom": [[-5.464, 0.0, 0.0], [0.0, -13.246, 0.0], [0.0, 0.0, 28.163]], "elements": ["Al", "Al", "Al", "O", "O", "O", "O", "O", "O", "Be", "Be", "Be", "O", "O", "O", "O", "O", "O", "Al", "Al", "Al", "Al", "Al", "Al", "O", "O", "O", "O", "O", "O", "Be", "Be", "Be", "O", "O", "O", "O", "O", "O", "Al", "Al", "Al", "Al", "Al", "Al", "O", "O", "O", "O", "O", "O", "Be", "Be", "Be", "O", "O", "O", "O", "O", "O", "Al", "Al", "Al", "Al", "Al", "Al", "O", "O", "O", "O", "O", "O", "Be", "Be", "Be", "O", "O", "O", "O", "O", "O", "Al", "Al", "Al", "Ta", "Ta", "Ta", "Ta", "Ta", "Ta", "Ta", "Ta", "Ta", "Ta", "Ta", "Ta", "Ta", "Ta", "Ta", "Ta", "Ta", "Ta", "Ta", "Ta", "Ta", "Ta", "Ta", "Ta", "Ta", "Ta", "Ta", "Ta", "Ta", "Ta", "Ta", "Ta", "Ta", "Ta", "Ta", "Ta"], "positions_angstrom": [[-4.1, -4.686, 5.519], [-4.1, -0.27, 5.519], [-4.1, -9.101, 5.519], [-0.084, -5.501, 5.5], [-0.084, -1.085, 5.5], [-0.084, -9.916, 5.5], [-2.651, -5.5, 5.5], [-2.651, -1.085, 5.5], [-2.651, -9.916, 5.5], [-1.367, -4.747, 6.069], [-1.367, -0.331, 6.069], [-1.367, -9.162, 6.069], [-1.367, -7.661, 6.333], [-1.367, -3.246, 6.333], [-1.367, -12.077, 6.333], [-4.099, -7.681, 6.449], [-4.099, -3.266, 6.449], [-4.099, -12.097, 6.449], [-0.07, -6.652, 7.04], [-0.07, -2.237, 7.04], [-0.07, -11.068, 7.04], [-2.664, -6.652, 7.04], [-2.664, -2.237, 7.04], [-2.664, -11.068, 7.04], [-1.367, -5.509, 7.7], [-1.367, -1.093, 7.7], [-1.367, -9.924, 7.7], [-4.099, -5.653, 7.851], [-4.099, -1.238, 7.851], [-4.099, -10.069, 7.851], [-4.099, -8.529, 8.078], [-4.099, -4.114, 8.078], [-4.099, -12.945, 8.078], [-5.369, -7.742, 8.639], [-5.369, -3.327, 8.639], [-5.369, -12.158, 8.639], [-2.829, -7.742, 8.64], [-2.829, -3.327, 8.64], [-2.829, -12.158, 8.64], [-1.366, -8.807, 9.202], [-1.366, -4.392, 9.202], [-1.366, -13.223, 9.202], [-4.105, -6.595, 9.634], [-4.093, -2.169, 9.62], [-4.092, -11.005, 9.636], [-0.094, -5.54, 10.212], [-0.072, -1.122, 10.221], [-0.077, -9.949, 10.208], [-2.658, -5.534, 10.192], [-2.646, -1.119, 10.235], [-2.646, -9.956, 10.217], [-1.382, -6.325, 10.815], [-1.362, -1.908, 10.837], [-1.354, -10.736, 10.821], [-1.376, -7.874, 10.959], [-1.377, -3.462, 10.964], [-1.338, -12.294, 10.972], [-4.107, -7.683, 11.207], [-4.125, -3.26, 11.173], [-4.061, -12.103, 11.204], [-5.433, -8.827, 11.789], [-5.434, -4.456, 11.792], [-5.4, -0.017, 11.776], [-2.78, -8.851, 11.789], [-2.795, -4.433, 11.749], [-2.733, -0.009, 11.833], [-1.403, -5.499, 12.325], [-1.342, -1.116, 12.362], [-1.35, -9.917, 12.328], [-4.082, -5.421, 12.525], [-4.096, -0.97, 12.627], [-4.119, -9.815, 12.565], [-4.137, -6.934, 12.758], [-4.137, -2.506, 12.643], [-4.009, -11.333, 12.732], [-5.459, -7.581, 13.427], [-5.425, -3.317, 13.392], [-5.296, -12.129, 13.415], [-2.812, -7.741, 13.424], [-2.874, -3.205, 13.373], [-2.692, -12.04, 13.396], [-1.477, -6.588, 13.679], [-1.368, -2.287, 13.684], [-1.227, -11.042, 13.646], [-7.838, -11.701, 15.861], [-5.158, -10.24, 15.935], [-8.121, -8.708, 15.559], [-6.959, -14.52, 16.098], [-4.674, -13.14, 15.342], [-6.108, -17.644, 15.734], [-9.188, -16.162, 15.415], [-5.556, -20.601, 15.733], [-8.629, -18.972, 15.907], [-9.108, -10.938, 18.068], [-6.66, -9.471, 17.997], [-4.135, -8.018, 17.972], [-8.542, -13.83, 18.054], [-6.045, -12.418, 17.976], [-7.777, -16.832, 17.935], [-5.353, -15.428, 18.006], [-7.165, -19.791, 18.009], [-4.76, -18.308, 17.992], [-7.531, -11.685, 20.332], [-5.103, -10.214, 20.332], [-8.138, -8.742, 20.332], [-6.924, -14.629, 20.332], [-4.496, -13.157, 20.332], [-6.317, -17.573, 20.332], [-9.352, -16.101, 20.332], [-5.71, -20.516, 20.332], [-8.745, -19.044, 20.332], [-9.049, -10.949, 22.663], [-6.62, -9.478, 22.663], [-4.192, -8.006, 22.663], [-8.442, -13.893, 22.663], [-6.013, -12.421, 22.663], [-7.835, -16.837, 22.663], [-5.406, -15.365, 22.663], [-7.228, -19.78, 22.663], [-4.799, -18.308, 22.663]]}, "structure_relaxed_by_DFT": {"cell_angstrom": [[-5.464, 0.0, 0.0], [0.0, -13.246, 0.0], [0.0, 0.0, 28.163]], "elements": ["Al", "Al", "Al", "O", "O", "O", "O", "O", "O", "Be", "Be", "Be", "O", "O", "O", "O", "O", "O", "Al", "Al", "Al", "Al", "Al", "Al", "O", "O", "O", "O", "O", "O", "Be", "Be", "Be", "O", "O", "O", "O", "O", "O", "Al", "Al", "Al", "Al", "Al", "Al", "O", "O", "O", "O", "O", "O", "Be", "Be", "Be", "O", "O", "O", "O", "O", "O", "Al", "Al", "Al", "Al", "Al", "Al", "O", "O", "O", "O", "O", "O", "Be", "Be", "Be", "O", "O", "O", "O", "O", "O", "Al", "Al", "Al", "Ta", "Ta", "Ta", "Ta", "Ta", "Ta", "Ta", "Ta", "Ta", "Ta", "Ta", "Ta", "Ta", "Ta", "Ta", "Ta", "Ta", "Ta", "Ta", "Ta", "Ta", "Ta", "Ta", "Ta", "Ta", "Ta", "Ta", "Ta", "Ta", "Ta", "Ta", "Ta", "Ta", "Ta", "Ta", "Ta"], "positions_angstrom": [[-4.1, -4.686, 5.519], [-4.1, -0.27, 5.519], [-4.1, -9.101, 5.519], [-0.084, -5.501, 5.5], [-0.084, -1.085, 5.5], [-0.084, -9.916, 5.5], [-2.651, -5.5, 5.5], [-2.651, -1.085, 5.5], [-2.651, -9.916, 5.5], [-1.367, -4.747, 6.069], [-1.367, -0.331, 6.069], [-1.367, -9.162, 6.069], [-1.367, -7.661, 6.333], [-1.367, -3.246, 6.333], [-1.367, -12.077, 6.333], [-4.099, -7.681, 6.449], [-4.099, -3.266, 6.449], [-4.099, -12.097, 6.449], [-0.07, -6.652, 7.04], [-0.07, -2.237, 7.04], [-0.07, -11.068, 7.04], [-2.664, -6.652, 7.04], [-2.664, -2.237, 7.04], [-2.664, -11.068, 7.04], [-1.367, -5.509, 7.7], [-1.367, -1.093, 7.7], [-1.367, -9.924, 7.7], [-4.099, -5.653, 7.851], [-4.099, -1.238, 7.851], [-4.099, -10.069, 7.851], [-4.099, -8.529, 8.078], [-4.099, -4.114, 8.078], [-4.099, -12.945, 8.078], [-5.369, -7.742, 8.639], [-5.369, -3.327, 8.639], [-5.369, -12.158, 8.639], [-2.829, -7.742, 8.64], [-2.829, -3.327, 8.64], [-2.829, -12.158, 8.64], [-1.366, -8.807, 9.202], [-1.366, -4.392, 9.202], [-1.366, -13.223, 9.202], [-4.108, -6.597, 9.64], [-4.096, -2.171, 9.618], [-4.095, -11.006, 9.638], [-0.097, -5.543, 10.205], [-0.078, -1.123, 10.199], [-0.079, -9.946, 10.206], [-2.663, -5.537, 10.188], [-2.649, -1.118, 10.216], [-2.649, -9.954, 10.214], [-1.387, -6.326, 10.813], [-1.368, -1.91, 10.824], [-1.356, -10.736, 10.818], [-1.38, -7.877, 10.958], [-1.384, -3.464, 10.946], [-1.34, -12.292, 10.953], [-4.112, -7.689, 11.206], [-4.13, -3.27, 11.153], [-4.065, -12.101, 11.182], [-5.439, -8.83, 11.8], [-5.442, -4.455, 11.786], [-5.403, -0.022, 11.75], [-2.783, -8.856, 11.789], [-2.8, -4.431, 11.748], [-2.738, -0.013, 11.814], [-1.406, -5.502, 12.314], [-1.345, -1.116, 12.334], [-1.353, -9.928, 12.332], [-4.09, -5.423, 12.524], [-4.101, -0.983, 12.572], [-4.12, -9.822, 12.575], [-4.139, -6.936, 12.757], [-4.154, -2.511, 12.618], [-4.013, -11.344, 12.715], [-5.475, -7.586, 13.412], [-5.439, -3.308, 13.35], [-5.311, -12.145, 13.368], [-2.8, -7.74, 13.405], [-2.874, -3.205, 13.336], [-2.694, -12.06, 13.349], [-1.474, -6.581, 13.666], [-1.37, -2.27, 13.665], [-1.244, -11.073, 13.639], [-7.836, -11.716, 15.874], [-5.144, -10.201, 15.901], [-8.128, -8.73, 15.518], [-6.959, -14.571, 16.072], [-4.742, -13.066, 15.303], [-6.121, -17.627, 15.714], [-9.105, -16.243, 15.368], [-5.569, -20.575, 15.734], [-8.62, -19.01, 15.9], [-9.082, -10.897, 18.048], [-6.647, -9.436, 17.963], [-4.121, -7.994, 17.952], [-8.498, -13.801, 18.04], [-6.006, -12.403, 17.938], [-7.759, -16.84, 17.91], [-5.324, -15.405, 17.983], [-7.148, -19.779, 17.98], [-4.755, -18.306, 17.98], [-7.507, -11.666, 20.243], [-5.078, -10.194, 20.243], [-8.114, -8.722, 20.243], [-6.9, -14.61, 20.243], [-4.471, -13.138, 20.243], [-6.292, -17.554, 20.243], [-9.328, -16.082, 20.243], [-5.685, -20.497, 20.243], [-8.721, -19.025, 20.243], [-9.024, -10.93, 22.574], [-6.596, -9.458, 22.574], [-4.168, -7.987, 22.574], [-8.417, -13.874, 22.574], [-5.989, -12.402, 22.574], [-7.81, -16.818, 22.574], [-5.382, -15.346, 22.574], [-7.203, -19.761, 22.574], [-4.775, -18.289, 22.574]]}, "notes_on_the_results": {"warnings": ["The ceramic's top, from which the height is taken, is at its highest Al, and 0.33 Å above the bare face's. Of the atoms in its outer 1 Å, 3 of 3 Al have risen by 0.32 to 0.35 Å and 1 of 3 Be has sunk by 0.16 Å. The rest have kept their heights within 0.1 Å."]}, "run_times": ["search of a film's placings with PET-MAD (120 atoms): 109 s on 16 vCPUs (AMD EPYC).", "r²SCAN+rVV10 relaxation of a slab, 5 runs (36 to 120 atoms): 65 to 254 s each on 16 vCPUs (AMD EPYC, Intel Xeon).", "r²SCAN+rVV10 levels of a slab (120 atoms): 65 s on 16 vCPUs (AMD EPYC)."]}